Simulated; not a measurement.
{"title": "On fluorinated wurtzite ZnO(10-10), with 11.9 F per nm², one Zn atom takes 2 hfac in exchange for the surface's halide", "sort": "ligand exchange", "process": "A model of a step in thermal atomic layer etching. Materials and reagents are varied systematically, so this pair needn't be a known or workable etch.", "surface": "fluorinated wurtzite ZnO(10-10), with 11.9 F per nm². The reacting atom is one of the top Zn atoms, chosen for its bonds to F. It starts with 4 F and 1 O as neighbours, of which no F is terminal.", "notation": "Each energy is that of its equation's right side less the left, so it's negative where energy is released. What isn't in square brackets is a gas. hfac is hexafluoroacetylacetonate.", "series": [{"series": "On fluorides and fluorinated surfaces, a metal atom takes 2 hfac in exchange for the surface's halide", "what_changes": "the surface", "here": "fluorinated wurtzite ZnO(10-10), with 11.9 F per nm²"}, {"series": "On fluorinated wurtzite ZnO(10-10), with 11.9 F per nm², one Zn atom takes 2 of an anionic ligand in exchange for the surface's halide", "what_changes": "the ligand", "here": "hfac"}, {"series": "On fluorinated wurtzite ZnO(10-10), with 11.9 F per nm², one Zn atom takes one hfac after another", "what_changes": "their number", "here": 2}, {"series": "On fluorides and fluorinated surfaces, a metal atom takes as many hfac as its valence", "what_changes": "the surface", "here": "fluorinated wurtzite ZnO(10-10), with 11.9 F per nm²"}], "method": {"slab": "The slab was cut from the bulk crystal, with 4 bilayers, of which the lowest 2 are held. Some of the top layer's O were each exchanged for two F, at places that were sought with the learned potential PET-MAD and ranked in r²SCAN+rVV10. That layer is an oxyfluoride, with about a quarter of the F below the surface. Its back has the same ending, which is held too. For this record DFT relaxed all but the 72 held atoms of the slab's 144 (Zn₆₄O₄₈F₃₂), in a periodic cell of 12.23 by 12.23 Å at 116° (1.34 nm²) that is 32.5 Å high.", "dft": "Plane-wave PAW DFT in our DFT code, with a cutoff of 570 eV (around which the plane waves fade out), the Γ point alone, Gaussian smearing of 0.02 eV and a dipole correction. Each gas is one molecule in a box, at the same cutoff. Structures were converged on r²SCAN+rVV10's own forces, to 0.03 eV/Å unless a doubt says otherwise, by our optimiser, in which a learned potential only chooses the next point. Each energy is then a single point with a search for lower electronic states, magnetic ones included. The values in HSE06-D3(BJ), rev-vdW-DF2, RPBE and ωB97M-V are such single points on r²SCAN+rVV10's structures, and not those methods' own minima or saddles. RPBE has no dispersion term, so can put a state that dispersion binds, as it does a large adsorbed molecule, far too high.", "search": "Each changed surface was searched with the potential PET-MAD-S 1.6, learned from r²SCAN without spin, with D3(BJ) added, in 144 to 624 relaxations from random starts, short hot dynamics, ligands placed anew and hops of anions. Only forms in which every ligand is whole and bonded to the reacting atom, and no other metal atom has moved by over 1.6 Å, were counted. Those counts include a deeper search, from new starts and with more moves of anions, for the surface with 2 hfac on its Zn atom and 2 F fewer and the surface without its Zn atom and 2 F. The vacancy was also searched without the limit on moves, which gained 0.1 eV at most. More starts were then made from these states' forms and their relatives' (with other ligands, or more or fewer, on this slab or a like one), and most were first relaxed and ranked with a second learned potential. Such a start led DFT to the given form of [the surface with 1 hfac on its Zn atom and 1 F fewer] and [the surface with 2 hfac on its Zn atom and 2 F fewer]. This record's counts and times leave out that ranking, and the starts that weren't kept. Molecules' shapes and spins were searched with the learned potential OrbMol-v2. DFT relaxed the lowest one or few of each, and its own lowest is given. A lower form may exist."}, "known_errors": ["This sort missed our check against the temperatures at which chlorosilanes and TiCl₄ begin to etch fluoride powders, which tests only an order. Over 17 cases, the energy of an atom's whole removal from one flat face in r²SCAN+rVV10 put 28 of 38 like pairs (74%) in the measured order, where the mark was 75% and chance gives 50%. Those cases rest on seven slabs, and no other ligand or sort of surface was tested.", "A search with twice the effort and another seed led DFT to a form of one of the changed surfaces over 0.1 eV lower in 11 of 46 repeated cases (by up to 1.33 eV). Those repeats were made without any deeper search. On halides, slabs with 1.5 to 2.1 times the atoms changed 12 cases' energies by 0.076 eV on average (2.1% of their mean size), and by at most 0.22. VASP, on the same structures and where it found the same total moments, changed 26 cases' energies by 0.035 eV on average (1.3% of their mean size), and by at most 0.18. A finer k-mesh changed 24 cases' energies by 0.007 eV on average (0.2% of their mean size), and by at most 0.08.", "With two or more ligands on the atom, one search alone can miss a far lower form. ", "Molecules and crystals passed our check of the changes between like cases, against measured or tabulated enthalpies, which include the vibrations that these energies lack. r²SCAN+rVV10's mean errors, with their shares of the enthalpies' mean size, were 0.17 eV (5%) for 19 sublimations of halides, 0.10 eV (9%) for 13 gaseous dimers and adducts, 0.31 eV (33%) for 9 gas reactions that each exchange two to four F for Cl (half of it from InF₃ alone) and 0.33 eV (35%) for 4 reactions that form gaseous acetylacetonates. In the first two groups its values mostly lie above the enthalpies. On r²SCAN+rVV10's structures the four shares were 4, 8, 50 and 52% in HSE06-D3(BJ); 11, 10, 39 and 46% in rev-vdW-DF2; 43, 42, 41 and 53% in RPBE; 4, 5, 35 and 24% in ωB97M-V.", "Energies are electronic ones, extrapolated to no smearing, with no zero-point, thermal or entropy terms and no spin–orbit coupling. They hold for this slab and coverage, and the slab's size wasn't varied for this case.", "These are differences between minima. No barrier was calculated, nor any decomposition of the ligands, and each gas is the one written molecule, though some would condense or form larger ones."], "doubts": ["Some of these results are doubtful; see the notes after them."], "values": [{"quantity": "energy to take up the last ligand from its acid", "definition": "[the surface with 1 hfac on its Zn atom and 1 F fewer] + Hhfac → [the surface with 2 hfac on its Zn atom and 2 F fewer] + HF", "eV": {"r²SCAN+rVV10": -0.36, "HSE06-D3(BJ)": -0.18, "rev-vdW-DF2": -0.08, "RPBE": 1.37, "ωB97M-V": -0.36}, "agreement": "The 4 methods with dispersion agree on the sign, and span 0.28 eV, or 78% of r²SCAN+rVV10's value. RPBE, without dispersion, has the opposite sign to r²SCAN+rVV10."}, {"quantity": "energy for the atom to leave with its ligands", "definition": "[the surface with 2 hfac on its Zn atom and 2 F fewer] → [the surface without its Zn atom and 2 F] + Zn(hfac)₂", "eV": {"r²SCAN+rVV10": 2.5, "HSE06-D3(BJ)": 1.91, "rev-vdW-DF2": 1.59, "RPBE": -1.46, "ωB97M-V": 2.45}, "agreement": "The 4 methods with dispersion agree on the sign, and span 0.91 eV, or 36% of r²SCAN+rVV10's value. RPBE, without dispersion, has the opposite sign to r²SCAN+rVV10."}, {"quantity": "energy for the atom to leave as its plain halide", "definition": "[the starting surface] → [the surface without its Zn atom and 2 F] + ZnF₂", "eV": {"r²SCAN+rVV10": 2.76, "HSE06-D3(BJ)": 2.6, "rev-vdW-DF2": 2.21, "RPBE": 1.41, "ωB97M-V": 2.68}, "agreement": "The 4 methods with dispersion agree on the sign, and span 0.55 eV, or 20% of r²SCAN+rVV10's value. RPBE, without dispersion, has the same sign as r²SCAN+rVV10."}, {"quantity": "energy of the whole removal from this site", "definition": "[the starting surface] + 2 Hhfac → [the surface without its Zn atom and 2 F] + Zn(hfac)₂ + 2 HF", "eV": {"r²SCAN+rVV10": 1.43, "HSE06-D3(BJ)": 1.28, "rev-vdW-DF2": 1.21, "RPBE": 0.69, "ωB97M-V": 1.35}, "agreement": "The 4 methods with dispersion agree on the sign, and span 0.22 eV, or 15% of r²SCAN+rVV10's value. RPBE, without dispersion, has the same sign as r²SCAN+rVV10."}], "notes": ["With 1 hfac, 1 of the surface's own O has changed site. That state's energy includes this, on which the methods can differ much.", "With 2 hfac, 1 of the surface's own O has changed site. That state's energy includes this, on which the methods can differ much.", "Around the vacancy, 1 of the surface's own O has changed site. That state's energy includes this, on which the methods can differ much."], "states": {"about": "All of these are r²SCAN+rVV10's, unless a key names another method. An atom's number is its place in the cell, and a bonded neighbour is any atom within about 1.3 times the sum of the covalent radii. A slab's gap and edges are those of the whole thin slab at its k-points, surface states and underside included, so they aren't the material's own. Where a molecule has no bound empty level, its LUMO is a state of its box. The dipole is the whole cell's, and is positive where its positive end is on top. Numbers differ from state to state. Positions are those of the reacting atom, its ligands and their bonded neighbours, or of the atoms around a vacancy, with the vacuum along +z.", "each": [{"state": "the starting surface", "formula": "Zn₆₄O₄₈F₃₂", "bonded_neighbours_Å": {"Zn131": "F139 1.92, F144 1.94, F122 2.08, F107 2.23, O117 2.01"}, "bonds_that_tie_it_to_the_surface_Å": {"Zn131": [1.92, 1.94, 2.01, 2.08, 2.23]}, "bader_charges_e": {"Zn131": 1.46}, "gap_eV": {"r²SCAN+rVV10": 1.79, "HSE06-D3(BJ)": 3.08}, "band_edges_from_the_vacuum_eV": {"r²SCAN+rVV10": {"highest_filled": -7.93, "lowest_empty": -6.14}, "HSE06-D3(BJ)": {"highest_filled": -8.88, "lowest_empty": -5.8}}, "dipole_e_Å": -0.04, "positions_Å": "F107 -1.09 4.79 15.83; O117 0.61 7.13 16.27; F122 1.87 4.48 16.88; Zn131 0.19 5.58 17.47; F139 -0.90 4.21 18.26; F144 0.99 6.71 18.82"}, {"state": "the surface with 1 hfac on its Zn atom and 1 F fewer", "formula": "Zn₆₄C₅HO₅₀F₃₇", "other_starts_relaxed_by_dft_lie_higher_by_eV": [0.32, 0.33, 0.34, 0.48], "bonded_neighbours_Å": {"Zn131": "O117 1.92, O156 2.04, O144 2.06, F122 2.01, F107 2.03"}, "bonds_that_tie_it_to_the_surface_Å": {"Zn131": [1.92, 2.01, 2.03]}, "ligands'_bonds_to_metal_atoms_Å": ["hfac: O144–Zn131 2.06, O144–Zn136 2.19, O156–Zn131 2.04, O156–Zn133 2.28"], "rise_from_its_starting_place_Å": -0.2, "bader_charges_e": {"Zn131": 1.42, "O144": -1.21, "O156": -1.22, "sum over the ligands": -0.69}, "gap_eV": {"r²SCAN+rVV10": 1.8, "HSE06-D3(BJ)": 3.08}, "dipole_e_Å": 0.81}, {"state": "the surface with 2 hfac on its Zn atom and 2 F fewer", "formula": "Zn₆₄C₁₀H₂O₅₂F₄₂", "other_starts_relaxed_by_dft_lie_higher_by_eV": [0.07, 0.43, 0.43, 0.44], "bonded_neighbours_Å": {"Zn131": "O117 2.00, O155 2.06, O169 2.07, O143 2.08, F122 2.12, F107 2.12"}, "bonds_that_tie_it_to_the_surface_Å": {"Zn131": [2.0, 2.12, 2.12]}, "ligands'_bonds_to_metal_atoms_Å": ["hfac: O143–Zn131 2.08, O155–Zn131 2.06, O155–Zn133 2.17", "hfac: O157–Zn136 1.91, O169–Zn112 2.24, O169–Zn131 2.07"], "rise_from_its_starting_place_Å": 0.01, "bader_charges_e": {"Zn131": 1.45, "O143": -1.2, "O155": -1.23, "O157": -1.24, "O169": -1.23, "sum over the ligands": -1.51}, "gap_eV": {"r²SCAN+rVV10": 1.72, "HSE06-D3(BJ)": 2.96}, "band_edges_from_the_vacuum_eV": {"r²SCAN+rVV10": {"highest_filled": -6.81, "lowest_empty": -5.09}, "HSE06-D3(BJ)": {"highest_filled": -7.68, "lowest_empty": -4.72}}, "dipole_e_Å": 0.72, "positions_Å": "F107 -0.99 4.62 15.99; Zn112 -2.82 5.54 16.23; O117 0.54 7.17 16.32; F122 1.87 4.49 16.82; Zn131 0.18 5.58 17.48; Zn133 1.92 8.04 17.49; Zn136 -1.47 2.13 17.83; O143 0.03 3.95 18.76; C144 0.76 3.77 19.77; C145 0.60 2.41 20.48; F146 0.56 2.55 21.80; F147 -0.56 1.81 20.10; F148 1.60 1.59 20.17; C149 1.70 4.64 20.33; C150 1.90 5.94 19.89; C151 2.85 6.85 20.69; F152 3.55 6.17 21.60; F153 3.71 7.47 19.88; F154 2.12 7.78 21.32; O155 1.34 6.51 18.90; H156 2.25 4.31 21.20; O157 -2.88 3.17 18.60; C158 -3.32 3.76 19.62; C159 -4.11 2.86 20.58; F160 -4.95 3.52 21.37; F161 -3.25 2.17 21.36; F162 -4.84 1.93 19.90; C163 -3.09 5.07 20.01; C164 -2.24 5.94 19.34; C165 -1.77 7.19 20.11; F166 -0.83 6.82 21.00; F167 -2.77 7.77 20.78; F168 -1.22 8.09 19.29; O169 -1.76 5.79 18.18; H170 -3.52 5.41 20.95"}, {"state": "Hhfac", "formula": "C₅H₂O₂F₆", "bonded_neighbours_Å": {"H1": "O14 1.01"}, "bader_charges_e": {"H1": 0.65, "O14": -1.16}}, {"state": "HF", "formula": "HF", "bonded_neighbours_Å": {"H1": "F2 0.92"}, "bader_charges_e": {"H1": 0.72, "F2": -0.72}}, {"state": "the surface without its Zn atom and 2 F", "formula": "Zn₆₃O₄₈F₃₀", "other_starts_relaxed_by_dft_lie_higher_by_eV": [0.12, 0.54, 0.57], "bonded_neighbours_Å": {"F141": "Zn113 2.04, Zn101 2.05, Zn132 2.16", "F122": "Zn110 1.92, Zn115 1.98", "Zn113": "O126 1.84, O97 1.94, F124 1.99, F141 2.04", "Zn112": "O127 1.84, O95 1.94, F124 1.99, F106 2.04", "Zn101": "O99 1.93, O79 1.94, O76 1.96, F141 2.05", "Zn135": "O128 1.86, O120 1.96, F139 1.93, F106 2.23", "Zn91": "O78 1.94, O96 1.94, O76 1.95, F106 2.04", "O117": "Zn90 1.93, Zn109 1.94, Zn132 1.97, Zn130 2.05"}, "gap_eV": {"r²SCAN+rVV10": 1.8, "HSE06-D3(BJ)": 3.09}, "dipole_e_Å": 0.03, "positions_Å": "Zn91 -0.54 4.08 14.19; Zn101 1.22 6.85 14.25; Zn112 -2.98 5.39 16.13; Zn113 -1.09 8.41 16.19; O117 2.30 10.07 16.04; F122 2.46 4.15 17.10; Zn135 -1.55 2.36 17.23; F141 0.70 7.43 16.14"}, {"state": "Zn(hfac)₂", "formula": "ZnC₁₀H₂O₄F₁₂", "bonded_neighbours_Å": {"Zn1": "O2 1.93, O14 1.93, O28 1.93, O16 1.93"}, "bader_charges_e": {"Zn1": 1.41, "O2": -1.19, "O14": -1.19, "O16": -1.19, "O28": -1.19}, "homo_lumo_gap_eV": {"r²SCAN+rVV10": 3.37, "HSE06-D3(BJ)": 4.3}, "positions_Å": "Zn1 8.50 9.06 11.24; O2 8.10 10.67 12.22; C3 7.67 10.63 13.41; C4 7.42 12.04 14.00; F5 6.97 12.00 15.26; F6 8.56 12.74 13.98; F7 6.52 12.68 13.25; C8 7.42 9.52 14.21; C9 7.62 8.21 13.77; C10 7.32 7.05 14.73; F11 6.88 7.47 15.93; F12 6.38 6.25 14.20; F13 8.42 6.32 14.93; O14 8.04 7.82 12.65; H15 7.06 9.67 15.22; O16 10.29 8.91 10.52; C17 10.50 8.73 9.29; C18 12.00 8.65 8.95; F19 12.61 9.78 9.31; F20 12.56 7.64 9.63; F21 12.23 8.45 7.65; C22 9.57 8.60 8.26; C23 8.20 8.66 8.47; C24 7.26 8.50 7.26; F25 6.45 7.45 7.45; F26 7.92 8.32 6.11; F27 6.50 9.60 7.13; O28 7.57 8.83 9.55; H29 9.94 8.44 7.26"}, {"state": "ZnF₂", "formula": "ZnF₂", "bonded_neighbours_Å": {"Zn1": "F3 1.71, F2 1.71"}, "bader_charges_e": {"Zn1": 1.36, "F3": -0.68}}]}, "notes_on_the_results": {"doubts": ["The relaxation of Zn(hfac)₂ ran out of steps, with a largest force of 0.05 eV/Å."]}, "run_times": ["r²SCAN+rVV10 relaxation in our DFT code, with the learned potential PET-MAD choosing the steps, 18 runs (141 to 170 atoms): 41 to 258 s each on 16 vCPUs (AMD EPYC, AMD EPYC 9755, Intel Xeon, Intel Xeon 6975P-C).", "r²SCAN+rVV10 single point in our DFT code, with a search for lower electronic states, 18 runs (141 to 170 atoms): 67 to 272 s each on 16 vCPUs (AMD EPYC, AMD EPYC 9755, Intel Xeon, Intel Xeon 6975P-C).", "search for low forms with the learned potential PET-MAD and D3(BJ), 8 runs (141 to 170 atoms): 1,635 to 6,838 s each on 16 vCPUs (AMD EPYC).", "search for low forms with the learned potential PET-MAD and D3(BJ) (144 atoms): 1,918 s on 32 vCPUs (AMD EPYC).", "rev-vdW-DF2 single point in our DFT code, with a search for lower electronic states, 5 runs (141 to 170 atoms): 48 to 165 s each on 16 vCPUs (AMD EPYC, AMD EPYC 9755, Intel Xeon 6975P-C).", "RPBE single point in our DFT code, with a search for lower electronic states, 5 runs (141 to 170 atoms): 33 to 149 s each on 16 vCPUs (AMD EPYC, AMD EPYC 9755, AMD EPYC 9R45).", "HSE06-D3(BJ) single point in our DFT code, with a search for lower electronic states (144 atoms): 15 s on one H200.", "ωB97M-V single point in our DFT code, with a search for lower electronic states (144 atoms): 29 s on one H200.", "HSE06-D3(BJ) single point in our DFT code, with a search for lower electronic states, 2 runs (157 to 170 atoms): 20 s each on one H100.", "ωB97M-V single point in our DFT code, with a search for lower electronic states, 2 runs (157 to 170 atoms): 42 to 47 s each on one H100.", "search for a molecule's low forms with the learned potential OrbMol-v2, 4 runs (2 to 29 atoms): 10 to 498 s each on 8 vCPUs (AMD EPYC).", "r²SCAN+rVV10 relaxation of a molecule in our DFT code, with the learned potential OrbMol-v2 choosing the steps, 4 runs (2 to 29 atoms): 12 to 908 s each on 16 vCPUs (AMD EPYC).", "r²SCAN+rVV10 single point of a molecule in our DFT code, with a search for lower electronic states, 2 runs (15 to 29 atoms): 29 to 57 s each on 16 vCPUs (AMD EPYC).", "rev-vdW-DF2 single point of a molecule in our DFT code, with a search for lower electronic states, 2 runs (15 to 29 atoms): 20 to 35 s each on 16 vCPUs (AMD EPYC).", "RPBE single point of a molecule in our DFT code, with a search for lower electronic states, 2 runs (15 to 29 atoms): 13 to 22 s each on 16 vCPUs (AMD EPYC).", "HSE06-D3(BJ) single point of a molecule in our DFT code, with a search for lower electronic states (15 atoms): 19 s on one H200.", "ωB97M-V single point of a molecule in our DFT code, with a search for lower electronic states, 2 runs (15 to 29 atoms): 22 to 43 s each on one H200.", "r²SCAN+rVV10 single point of a molecule in our DFT code, with a search for lower electronic states, 2 runs (2 to 3 atoms): 30 to 32 s each on 8 vCPUs (AMD EPYC).", "rev-vdW-DF2 single point of a molecule in our DFT code, with a search for lower electronic states, 2 runs (2 to 3 atoms): 16 to 18 s each on 8 vCPUs (AMD EPYC).", "RPBE single point of a molecule in our DFT code, with a search for lower electronic states, 2 runs (2 to 3 atoms): 9 to 10 s each on 8 vCPUs (AMD EPYC).", "HSE06-D3(BJ) single point of a molecule in our DFT code, with a search for lower electronic states, 2 runs (2 to 3 atoms): 19 to 22 s each on 8 vCPUs (AMD EPYC).", "ωB97M-V single point of a molecule in our DFT code, with a search for lower electronic states, 2 runs (2 to 3 atoms): 60 to 66 s each on 8 vCPUs (AMD EPYC).", "HSE06-D3(BJ) single point in our DFT code, with a search for lower electronic states, 2 runs (141 atoms): 345 to 509 s each on 16 vCPUs (AMD EPYC, Intel Xeon).", "ωB97M-V single point in our DFT code, with a search for lower electronic states, 2 runs (141 atoms): 937 to 1,202 s each on 16 vCPUs (AMD EPYC).", "HSE06-D3(BJ) single point of a molecule in our DFT code, with a search for lower electronic states (29 atoms): 16 s on one H100."]}